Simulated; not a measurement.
{"formula": "V4OF11", "space_group": "P1", "property": "surface energy and band edges", "of": {"face": "(1 0 0)", "terminations": ["half a plane of F, with F at 0.44 Å beneath it as cut", "half a plane of F, with 2 F at 0.60 Å, F at 0.95 Å, 2 V at 1.56 Å, F at 2.17 Å, 2 F at 2.54 Å, 2 F at 3.14 Å and O at 3.67 Å beneath it as cut"]}, "method": {"name": "r²SCAN+U (U = 1 eV on V) on a slab", "program": "dft"}, "notes": ["The cut leaves half of one plane on each side, and a face that ends in a whole plane can have very different values.", "The cut breaks 10.3 V–F (1.94 to 1.97 Å) bonds per nm², for the two new faces together.", "The slab's two sides differ, so its energy and stress are their means, and any pair of numbers is in the order of the terminations.", "In the slab, the orbitals that have a U started from the crystal's own filling. The free atoms were slightly shaken. The outer ions' other fillings weren't searched, and one may lie lower.", "The slab is bare and stoichiometric. A learned potential (PET-OMat) chose its cut and starting positions, from which r²SCAN+U relaxed it, with its middle held.", "The remaining notes are on the crystal's structure and ground state.", "In our tests on five chlorides and bromides, the gap in r²SCAN with a U was up to 1.5 eV too narrow. We have tested no fluoride, whose gap may be several eV too narrow.", "r²SCAN+U can choose the wrong magnetic order, or give one to a crystal that really has none."], "caution": "Some of these results are doubtful; see the notes after them.", "structure": {"cell": {"a": 5.106, "b": 5.336, "c": 7.325, "alpha": 85.84, "beta": 89.45, "gamma": 89.97}, "sites": [["V", "1a", 0, 0, 0], ["V", "1a", 0.0016, 0.0005, 0.502], ["V", "1a", 0.5019, 0.5004, -0.0003], ["V", "1a", 0.5124, 0.5006, 0.4781], ["O", "1a", 0.589, 0.5004, 0.259], ["F", "1a", 0.1208, 0.0021, 0.7541], ["F", "1a", 0.19, 0.3098, 0.4484], ["F", "1a", 0.1886, 0.6907, 0.0507], ["F", "1a", 0.307, 0.8102, 0.4453], ["F", "1a", 0.3135, 0.195, 0.0575], ["F", "1a", 0.3997, 0.4986, 0.7393], ["F", "1a", 0.6859, 0.8058, 0.9397], ["F", "1a", 0.6967, 0.1936, 0.5599], ["F", "1a", 0.8086, 0.6924, 0.5577], ["F", "1a", 0.8103, 0.3082, 0.9456], ["F", "1a", 0.8816, 0.9976, 0.2482]], "relaxed_in": "r²SCAN+U (U = 1 eV on V)", "starting_structure": "a calculated one from the Materials Project", "slab": {"atoms": 48, "thickness_A": 15.3, "surface_cell": {"a": 5.34, "b": 7.32, "gamma": 85.8}}}, "values": {"mean_surface_energy_J_per_m2": null, "ionisation_energy_eV": null, "electron_affinity_eV": null}, "ground_state": {"method": "r²SCAN+U", "program": "dft", "energy_above_hull_meV_per_atom": 2, "magnetic_order": "ferromagnetic"}, "notes_on_the_results": {"notes": ["The slab, or the cell that it's set against, may not have kept the crystal's state of spins and orbitals, since the slab has under a quarter of that cell's gap. So its figures are unreliable, and none is given as a value."], "on_the_method": {"known_error": "None applies, since it gives no value."}}, "run_times": {"this_property": ["The learned potential PET-OMat, first guess at the structure, which DFT may not use (16 atoms): 16 s on 4 vCPUs (AMD EPYC).", "The learned potential PET-OMat, screening and relaxations of candidate slabs, 3 runs (at most 96 atoms): from 2.0 min (1 face) to 12 min (13 faces) on 16 vCPUs (AMD EPYC), summing to 17 min.", "r²SCAN+U single point, 25 runs (spin-polarised): from 16 s (16 atoms, 4×4×4 k-mesh) to 47 min (48 atoms, 121 k-points, cell with vacuum) on 16 vCPUs, summing to 2.2 h.", "r²SCAN+U relaxation in a fixed cell, 12 runs (spin-polarised): from 35 s (16 atoms, 168 k-points, 6 steps) to 11 min (48 atoms, 20 k-points, cell with vacuum, 8 steps) on 16 vCPUs, summing to 34 min.", "r²SCAN+U single point with band energies, 3 runs (48 atoms, spin-polarised, cell with vacuum): from 84 s to 2.5 min (both of those: 24 k-points, bands at 29 k-points) on 16 vCPUs, summing to 6.0 min.", "r²SCAN+U single point with band energies (16 atoms, 32 k-points, bands at 1 k-point, spin-polarised): 43 s on 4 vCPUs (Intel Xeon).", "HSE06 single point with band energies (16 atoms, 32 k-points, bands at 1 k-point, spin-polarised): 85 s on 16 vCPUs (AMD EPYC).", "HSE06 single point, 3 runs (32 atoms, 12 k-points, spin-polarised, cell with vacuum): 63 to 78 min each on 16 vCPUs (Intel Xeon), summing to 3.5 h.", "Together these used 106 vCPU-hours.", "These runs were for 5 cuts of its faces together."]}}